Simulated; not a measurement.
{"formula": "ScMnCoP2", "space_group": "I-4m2", "property": "orbital make-up of the electronic states", "method": {"name": "r²SCAN, with Löwdin's projections of the states", "program": "our DFT code", "known_error": "In our tests on 61 crystals, our DFT code and VASP agreed within 0.05 eV on a centre and 1 point on a share nine times in ten, but another choice of orbitals often changes a share by 10 to 60% of itself, and typically moves a centre by 0.1 eV, or by 0.3 for an early metal's d and 0.7 for a metal's p."}, "notes": ["Our DFT code projects the states on free atoms' orbitals, made orthogonal by Löwdin's method, and our own script averages over energy, so counts and shares are approximate.", "A shell's centre is the mean energy of the middle 80% of its filled states, over all its element's atoms, and its marks are the means around their 10% and 90% points. Its count includes its share of the bonds, so a formally empty shell has one too.", "Energies are from the Fermi level, and states are counted down to −12 eV, or −17 for Sc 3d and P 3p. A shell may have gaps between its marks, so its centre is a mean and needn't be a level. Weight in a distant band can pull a mark far out, and the centre too.", "Densities of states are of both spins, and are converged to about 5%, except beside narrow peaks and in dips. Those at the Fermi level are averaged over about 0.1 eV, so beside a steep edge they take in its tail.", "The rest of the states lies in shells that aren't named, such as most elements' outer s, or in no orbital, as between the atoms. Most metals' empty p shells aren't projected on, so their neighbours' counts and shares take in part of that weight.", "The d shell of Sc is wide enough to take in part of the neighbours' states, so its weight in the filled states and at the Fermi level can be too high.", "The remaining notes are on the crystal's structure and ground state.", "r²SCAN puts the magnetic metals Cr, Fe and Co too low in energy beside many of their compounds, so one that has been made can seem unstable, most of all where that element is among its competing phases."], "values": {"filled_shells": {"Sc 3d": {"electrons_per_atom": 2.0, "centre_eV": -2.81, "lower_mark_eV": -8.3, "upper_mark_eV": -0.5}, "Mn 3d": {"electrons_per_atom": 6.2, "centre_eV": -2.01, "lower_mark_eV": -5.2, "upper_mark_eV": -0.6}, "Co 3d": {"electrons_per_atom": 8.0, "centre_eV": -2.46, "lower_mark_eV": -5.0, "upper_mark_eV": -0.9}, "P 3p": {"electrons_per_atom": 3.6, "centre_eV": -5.46, "lower_mark_eV": -8.0, "upper_mark_eV": -3.1}}, "states_at_the_fermi_level_per_eV_per_atom": 0.47, "mean_states_per_eV_per_atom_in_ranges_from_the_fermi_level": {"−1.5 to 0 eV": 0.81, "−0.3 to 0 eV": 0.43, "0 to 0.3 eV": 0.39, "0 to 1.5 eV": 0.6}, "shares_at_the_fermi_level_percent": {"Mn 3d": 40, "Sc 3d": 22, "Co 3d": 19, "P 3p": 8, "the rest": 11}, "states_at_the_fermi_level_per_eV_per_atom_of_its_element": {"Sc 3d": 0.51, "Mn 3d": 0.93, "Co 3d": 0.45, "P 3p": 0.098}}, "structure": {"cell": {"a": 3.74, "c": 9.142}, "sites": [["Sc", "2a", 0, 0, 0], ["Mn", "2c", 0, 0.5, 0.25], ["Co", "2d", 0, 0.5, 0.75], ["P", "4e", 0, 0, 0.3735]], "relaxed_in": "r²SCAN", "starting_structure": "a calculated one from the Alexandria database"}, "ground_state": {"method": "r²SCAN", "program": "our DFT code", "energy_above_hull_meV_per_atom": 159, "magnetic_order": "none"}, "notes_on_the_results": {"notes": ["Within 1.5 eV of the Fermi level the density of states, per eV and atom and averaged over about 0.1 eV, is highest (1.43) at −0.85 eV. It stays above half of that from −1.28 to −0.58 eV. Within 1.5 eV of the Fermi level it is lowest (0.34) at +0.25 eV."]}, "run_times": {"this_property": ["Our DFT code, r²SCAN single point with density of states (5 atoms, 10×10×10 k-mesh, 19×19×19 k-mesh for the density of states): 53 s on 4 vCPUs (AMD EPYC)."]}}